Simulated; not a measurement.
{"material": "amorphous Si₀.₈Hf₀.₂O₁.₄₅N₀.₃₆ on GaN", "family": "amorphous insulators on GaN and silicon carbide", "design": {"channel": "GaN", "host": "Si", "guest": "Hf", "share": 0.2, "nitrogen": 0.2}, "what": "one periodic stack of amorphous Si₀.₈Hf₀.₂O₁.₄₅N₀.₃₆ and GaN(0001), with two interfaces", "formula": "Ga120Hf9H18N138O72Si36", "method": "Quenched from the melt with the learned potential PET-MAD, and partly relaxed in r²SCAN with the channel's inner planes held. The barriers use this stack's line-up, HSE06 edges for the channel, and dielectric-dependent PBE0 edges for the vibrating glass. The channel is two mirrored halves, whose backs are capped with hydrogen and face each other across a gap.", "check_against_measurements": {"summary": "Barriers for holes were compared with 18 photoemission values from three groups, mostly of simple oxides on GaN. A change of insulator within one group's values was 0.63 eV off, against 1.03 eV for predicting no change, but among the metal oxides alone it was hardly better than predicting no change. Barriers for electrons failed the same check (1.6 eV off, no better than no change), and oxynitrides, the interface's own dipole and the other properties are unchecked.", "properties": {"barrier for holes": {"bar": "missed, with an error in a change of 0.63 eV, where 0.5 was allowed and predicting no change gives 1.03", "least_change_taken_as_resolved": "0.65 eV"}}, "failed": {"barrier for electrons": "an error in a change of 1.63 eV, against a bar of 0.50 and 1.60 for predicting no change"}}, "known_limit": "Against 12 measured cases on GaN and SiC, ten of this method's conduction edges were within about 0.8 eV, as often high as low. MgO's was about 3 eV too low, and that of an oxide of Al and Ti 1.5 eV too high. So a change in the barrier for electrons between insulators was no better than predicting none.", "caveats": ["By our own rule, a cell is partly crystallised if its cations' strongest Bragg peak is over half a perfect crystal's. Glassy ones have 0.15 to 0.4 of it, and some lie between.", "The hybrid's gaps of these glasses can miss those of real films by about 2 eV either way. Silica's is 9.9 eV against a measured 8.9 (Afanas'ev and Stesmans, 2000), and MgO's barriers on GaN are 2.3 eV for holes and 0.1 for electrons, against a measured 1.2 and 2.8 (Supardan and colleagues, 2019)."], "against_photoemission": "This very pair wasn't compared. In the check's SiO₂ on GaN, the barrier for holes is within 0.1 eV of the median of 2 series of measurements (whose values span 1.2 eV). Nitrogen moves the valence edge, and this design may miss by another amount.", "quench_ps": 13.8, "partly_crystallised": false, "strongest_bragg_peak_of_the_cations": 0.18, "barriers_ev": {"electrons": 3.277, "holes": 0.424}, "r2scan_gap_at_one_k_point_ev": 0.391, "largest_force_left_ev_angstrom": 0.139, "structure_from_learned_potential": {"lattice_angstrom": [[9.567, 5.524, 0.0], [-9.567, 5.524, 0.0], [0.0, 0.0, 48.015]], "sites_fractional": [["Ga", 0.9902, 0.493, 0.5859], ["Ga", 0.1604, 0.827, 0.5825], ["Ga", 0.0071, 0.007, 0.5811], ["Ga", 0.1641, 0.3339, 0.5822], ["Ga", 0.329, 0.661, 0.584], ["Ga", 0.3331, 0.1626, 0.5892], ["Ga", 0.4984, 0.5065, 0.585], ["Ga", 0.6702, 0.8396, 0.585], ["Ga", 0.4888, 0.9916, 0.5828], ["Ga", 0.6574, 0.3288, 0.5823], ["Ga", 0.8322, 0.6677, 0.5849], ["Ga", 0.8291, 0.1674, 0.5829], ["N", 0.1589, 0.6592, 0.5711], ["N", 0.3255, 0.9963, 0.5706], ["N", 0.1748, 0.1721, 0.5705], ["N", 0.3313, 0.4994, 0.5699], ["N", 0.501, 0.831, 0.5711], ["N", 0.4926, 0.3336, 0.5726], ["N", 0.6691, 0.6726, 0.5716], ["N", 0.8358, 0.0041, 0.5708], ["N", 0.6585, 0.1595, 0.5705], ["N", 0.8262, 0.4978, 0.5708], ["N", 0.9994, 0.8343, 0.5701], ["N", 0.9931, 0.332, 0.5704], ["Ga", 0.1655, 0.6651, 0.5303], ["Ga", 0.332, 0.0004, 0.5302], ["Ga", 0.1695, 0.1681, 0.5302], ["Ga", 0.3337, 0.5003, 0.5299], ["Ga", 0.5005, 0.8329, 0.5303], ["Ga", 0.4975, 0.333, 0.5311], ["Ga", 0.6673, 0.6675, 0.5307], ["Ga", 0.8332, 0.0003, 0.5298], ["Ga", 0.6655, 0.1655, 0.5298], ["Ga", 0.8329, 0.5002, 0.5304], ["Ga", 0.9999, 0.8328, 0.5297], ["Ga", 0.9991, 0.3339, 0.5299], ["N", 0.0, 0.5, 0.5169], ["N", 0.1667, 0.8333, 0.5169], ["N", 0.0, 0.0, 0.5169], ["N", 0.1667, 0.3333, 0.5169], ["N", 0.3333, 0.6667, 0.5169], ["N", 0.3333, 0.1667, 0.5169], ["N", 0.5, 0.5, 0.5169], ["N", 0.6667, 0.8333, 0.5169], ["N", 0.5, 0.0, 0.5169], ["N", 0.6667, 0.3333, 0.5169], ["N", 0.8333, 0.6667, 0.5169], ["N", 0.8333, 0.1667, 0.5169], ["Ga", 0.0, 0.5, 0.4762], ["Ga", 0.1667, 0.8333, 0.4762], ["Ga", 0.0, 0.0, 0.4762], ["Ga", 0.1667, 0.3333, 0.4762], ["Ga", 0.3333, 0.6667, 0.4762], ["Ga", 0.3333, 0.1667, 0.4762], ["Ga", 0.5, 0.5, 0.4762], ["Ga", 0.6667, 0.8333, 0.4762], ["Ga", 0.5, 0.0, 0.4762], ["Ga", 0.6667, 0.3333, 0.4762], ["Ga", 0.8333, 0.6667, 0.4762], ["Ga", 0.8333, 0.1667, 0.4762], ["N", 0.1667, 0.6667, 0.4628], ["N", 0.3333, 1.0, 0.4628], ["N", 0.1667, 0.1667, 0.4628], ["N", 0.3333, 0.5, 0.4628], ["N", 0.5, 0.8333, 0.4628], ["N", 0.5, 0.3333, 0.4628], ["N", 0.6667, 0.6667, 0.4628], ["N", 0.8333, 1.0, 0.4628], ["N", 0.6667, 0.1667, 0.4628], ["N", 0.8333, 0.5, 0.4628], ["N", 0.0, 0.8333, 0.4628], ["N", 1.0, 0.3333, 0.4628], ["Ga", 0.1667, 0.6667, 0.4221], ["Ga", 0.3333, 1.0, 0.4221], ["Ga", 0.1667, 0.1667, 0.4221], ["Ga", 0.3333, 0.5, 0.4221], ["Ga", 0.5, 0.8333, 0.4221], ["Ga", 0.5, 0.3333, 0.4221], ["Ga", 0.6667, 0.6667, 0.4221], ["Ga", 0.8333, 1.0, 0.4221], ["Ga", 0.6667, 0.1667, 0.4221], ["Ga", 0.8333, 0.5, 0.4221], ["Ga", 0.0, 0.8333, 0.4221], ["Ga", 1.0, 0.3333, 0.4221], ["N", 0.0, 0.5, 0.4087], ["N", 0.1667, 0.8333, 0.4087], ["N", 0.0, 0.0, 0.4087], ["N", 0.1667, 0.3333, 0.4087], ["N", 0.3333, 0.6667, 0.4087], ["N", 0.3333, 0.1667, 0.4087], ["N", 0.5, 0.5, 0.4087], ["N", 0.6667, 0.8333, 0.4087], ["N", 0.5, 0.0, 0.4087], ["N", 0.6667, 0.3333, 0.4087], ["N", 0.8333, 0.6667, 0.4087], ["N", 0.8333, 0.1667, 0.4087], ["Ga", 0.0, 0.5, 0.368], ["Ga", 0.1667, 0.8333, 0.368], ["Ga", 0.0, 0.0, 0.368], ["Ga", 0.1667, 0.3333, 0.368], ["Ga", 0.3333, 0.6667, 0.368], ["Ga", 0.3333, 0.1667, 0.368], ["Ga", 0.5, 0.5, 0.368], ["Ga", 0.6667, 0.8333, 0.368], ["Ga", 0.5, 0.0, 0.368], ["Ga", 0.6667, 0.3333, 0.368], ["Ga", 0.8333, 0.6667, 0.368], ["Ga", 0.8333, 0.1667, 0.368], ["N", 0.1667, 0.6667, 0.3547], ["N", 0.3333, 1.0, 0.3547], ["N", 0.1667, 0.1667, 0.3547], ["N", 0.3333, 0.5, 0.3547], ["N", 0.5, 0.8333, 0.3547], ["N", 0.5, 0.3333, 0.3547], ["N", 0.6667, 0.6667, 0.3547], ["N", 0.8333, 1.0, 0.3547], ["N", 0.6667, 0.1667, 0.3547], ["N", 0.8333, 0.5, 0.3547], ["N", 0.0, 0.8333, 0.3547], ["N", 1.0, 0.3333, 0.3547], ["H", 0.3333, 1.0, 0.3334], ["H", 0.1667, 0.1667, 0.3334], ["H", 0.3333, 0.5, 0.3334], ["H", 0.5, 0.8333, 0.3334], ["H", 0.6667, 0.6667, 0.3334], ["H", 0.6667, 0.1667, 0.3334], ["H", 0.8333, 0.5, 0.3334], ["H", 0.0, 0.8333, 0.3334], ["H", 1.0, 0.3333, 0.3334], ["Ga", 0.0, 0.5008, 0.9991], ["Ga", 0.1601, 0.8268, 0.0046], ["Ga", 0.0014, 0.9988, 0.0017], ["Ga", 0.166, 0.333, 0.9972], ["Ga", 0.3323, 0.6654, 0.0016], ["Ga", 0.3306, 0.1688, 0.0062], ["Ga", 0.5013, 0.5057, 0.9988], ["Ga", 0.6698, 0.8314, 0.9971], ["Ga", 0.4986, 0.9981, 0.0022], ["Ga", 0.6717, 0.3386, 0.0011], ["Ga", 0.8297, 0.664, 0.002], ["Ga", 0.8221, 0.1618, 0.998], ["N", 0.1666, 0.665, 0.0152], ["N", 0.3319, 0.0, 0.013], ["N", 0.1658, 0.1696, 0.0146], ["N", 0.3307, 0.4976, 0.0126], ["N", 0.5041, 0.8355, 0.0127], ["N", 0.5003, 0.3353, 0.0123], ["N", 0.6643, 0.6682, 0.0148], ["N", 0.8339, 0.0022, 0.0117], ["N", 0.661, 0.1647, 0.0137], ["N", 0.837, 0.5015, 0.0147], ["N", 0.9972, 0.8316, 0.0151], ["N", 0.9942, 0.327, 0.0107], ["Ga", 0.1662, 0.6649, 0.0551], ["Ga", 0.3337, 0.9994, 0.0554], ["Ga", 0.1651, 0.1677, 0.0551], ["Ga", 0.333, 0.499, 0.0536], ["Ga", 0.5016, 0.8331, 0.054], ["Ga", 0.5022, 0.3362, 0.0544], ["Ga", 0.6663, 0.6674, 0.0543], ["Ga", 0.8323, 0.0, 0.0533], ["Ga", 0.6671, 0.1669, 0.0545], ["Ga", 0.8351, 0.501, 0.0546], ["Ga", 0.9984, 0.8326, 0.0552], ["Ga", 0.9992, 0.3323, 0.0528], ["N", 0.0, 0.5, 0.0674], ["N", 0.1667, 0.8333, 0.0674], ["N", 0.0, 0.0, 0.0674], ["N", 0.1667, 0.3333, 0.0674], ["N", 0.3333, 0.6667, 0.0674], ["N", 0.3333, 0.1667, 0.0674], ["N", 0.5, 0.5, 0.0674], ["N", 0.6667, 0.8333, 0.0674], ["N", 0.5, 0.0, 0.0674], ["N", 0.6667, 0.3333, 0.0674], ["N", 0.8333, 0.6667, 0.0674], ["N", 0.8333, 0.1667, 0.0674], ["Ga", 0.0, 0.5, 0.1082], ["Ga", 0.1667, 0.8333, 0.1082], ["Ga", 0.0, 0.0, 0.1082], ["Ga", 0.1667, 0.3333, 0.1082], ["Ga", 0.3333, 0.6667, 0.1082], ["Ga", 0.3333, 0.1667, 0.1082], ["Ga", 0.5, 0.5, 0.1082], ["Ga", 0.6667, 0.8333, 0.1082], ["Ga", 0.5, 0.0, 0.1082], ["Ga", 0.6667, 0.3333, 0.1082], ["Ga", 0.8333, 0.6667, 0.1082], ["Ga", 0.8333, 0.1667, 0.1082], ["N", 0.1667, 0.6667, 0.1215], ["N", 0.3333, 1.0, 0.1215], ["N", 0.1667, 0.1667, 0.1215], ["N", 0.3333, 0.5, 0.1215], ["N", 0.5, 0.8333, 0.1215], ["N", 0.5, 0.3333, 0.1215], ["N", 0.6667, 0.6667, 0.1215], ["N", 0.8333, 1.0, 0.1215], ["N", 0.6667, 0.1667, 0.1215], ["N", 0.8333, 0.5, 0.1215], ["N", 0.0, 0.8333, 0.1215], ["N", 1.0, 0.3333, 0.1215], ["Ga", 0.1667, 0.6667, 0.1623], ["Ga", 0.3333, 1.0, 0.1623], ["Ga", 0.1667, 0.1667, 0.1623], ["Ga", 0.3333, 0.5, 0.1623], ["Ga", 0.5, 0.8333, 0.1623], ["Ga", 0.5, 0.3333, 0.1623], ["Ga", 0.6667, 0.6667, 0.1623], ["Ga", 0.8333, 1.0, 0.1623], ["Ga", 0.6667, 0.1667, 0.1623], ["Ga", 0.8333, 0.5, 0.1623], ["Ga", 0.0, 0.8333, 0.1623], ["Ga", 1.0, 0.3333, 0.1623], ["N", 0.0, 0.5, 0.1756], ["N", 0.1667, 0.8333, 0.1756], ["N", 0.0, 0.0, 0.1756], ["N", 0.1667, 0.3333, 0.1756], ["N", 0.3333, 0.6667, 0.1756], ["N", 0.3333, 0.1667, 0.1756], ["N", 0.5, 0.5, 0.1756], ["N", 0.6667, 0.8333, 0.1756], ["N", 0.5, 0.0, 0.1756], ["N", 0.6667, 0.3333, 0.1756], ["N", 0.8333, 0.6667, 0.1756], ["N", 0.8333, 0.1667, 0.1756], ["Ga", 0.0, 0.5, 0.2164], ["Ga", 0.1667, 0.8333, 0.2164], ["Ga", 0.0, 0.0, 0.2164], ["Ga", 0.1667, 0.3333, 0.2164], ["Ga", 0.3333, 0.6667, 0.2164], ["Ga", 0.3333, 0.1667, 0.2164], ["Ga", 0.5, 0.5, 0.2164], ["Ga", 0.6667, 0.8333, 0.2164], ["Ga", 0.5, 0.0, 0.2164], ["Ga", 0.6667, 0.3333, 0.2164], ["Ga", 0.8333, 0.6667, 0.2164], ["Ga", 0.8333, 0.1667, 0.2164], ["N", 0.1667, 0.6667, 0.2297], ["N", 0.3333, 1.0, 0.2297], ["N", 0.1667, 0.1667, 0.2297], ["N", 0.3333, 0.5, 0.2297], ["N", 0.5, 0.8333, 0.2297], ["N", 0.5, 0.3333, 0.2297], ["N", 0.6667, 0.6667, 0.2297], ["N", 0.8333, 1.0, 0.2297], ["N", 0.6667, 0.1667, 0.2297], ["N", 0.8333, 0.5, 0.2297], ["N", 0.0, 0.8333, 0.2297], ["N", 1.0, 0.3333, 0.2297], ["H", 0.3333, 1.0, 0.2509], ["H", 0.1667, 0.1667, 0.2509], ["H", 0.3333, 0.5, 0.2509], ["H", 0.5, 0.8333, 0.2509], ["H", 0.6667, 0.6667, 0.2509], ["H", 0.6667, 0.1667, 0.2509], ["H", 0.8333, 0.5, 0.2509], ["H", 0.0, 0.8333, 0.2509], ["H", 1.0, 0.3333, 0.2509], ["N", 0.9298, 0.0426, 0.8123], ["N", 0.6054, 0.0068, 0.6651], ["O", 0.4132, 0.1082, 0.7496], ["O", 0.9162, 0.575, 0.9116], ["Si", 0.0187, 0.7808, 0.8504], ["Hf", 0.123, 0.1912, 0.7939], ["Si", 0.6826, 0.6626, 0.9502], ["O", 0.0567, 0.1489, 0.7051], ["Si", 0.9877, 0.7865, 0.7429], ["Si", 0.5067, 0.1108, 0.724], ["Si", 0.7542, 0.9411, 0.8101], ["O", 0.5089, 0.563, 0.6212], ["Si", 0.1721, 0.0802, 0.6421], ["Si", 0.2851, 0.8252, 0.8866], ["Si", 0.7488, 0.7859, 0.711], ["N", 0.4134, 0.9899, 0.8934], ["O", 0.9608, 0.7456, 0.7744], ["Si", 0.6175, 0.6869, 0.8902], ["N", 0.67, 0.859, 0.8946], ["O", 0.315, 0.4812, 0.6608], ["Si", 0.5818, 0.139, 0.8851], ["O", 0.7323, 0.91, 0.624], ["N", 0.3324, 0.6718, 0.6228], ["Si", 0.7772, 0.3093, 0.7004], ["Si", 0.999, 0.0445, 0.8437], ["Si", 0.312, 0.8024, 0.6352], ["O", 0.7317, 0.1145, 0.9598], ["O", 0.4868, 0.2673, 0.7951], ["O", 0.4264, 0.9612, 0.9516], ["O", 0.6, 0.5154, 0.812], ["Si", 0.9971, 0.4202, 0.7767], ["O", 0.9019, 0.7463, 0.876], ["O", 0.001, 0.8343, 0.9246], ["Si", 0.9784, 0.6447, 0.6364], ["O", 0.337, 0.6978, 0.9644], ["O", 0.5153, 0.7243, 0.6642], ["Si", 0.1205, 0.9261, 0.9461], ["O", 0.0691, 0.0068, 0.9666], ["O", 0.0504, 0.526, 0.9632], ["O", 0.699, 0.9806, 0.7818], ["Si", 0.9272, 0.6275, 0.7024], ["Hf", 0.1632, 0.1942, 0.9291], ["O", 0.9387, 0.5123, 0.7908], ["O", 0.6425, 0.656, 0.8583], ["Si", 0.2633, 0.4838, 0.8145], ["Hf", 0.4817, 0.8253, 0.6933], ["O", 0.8803, 0.4692, 0.7097], ["Si", 0.4151, 0.0636, 0.9252], ["O", 0.1811, 0.2125, 0.6584], ["O", 0.9608, 0.0871, 0.9259], ["O", 0.8656, 0.3045, 0.9246], ["O", 0.0367, 0.0314, 0.6191], ["N", 0.2714, 0.4684, 0.8504], ["Hf", 0.8887, 0.8664, 0.6451], ["O", 0.1404, 0.1995, 0.8403], ["N", 0.9355, 0.4793, 0.6256], ["O", 0.5991, 0.2274, 0.8592], ["O", 0.1465, 0.7644, 0.6246], ["O", 0.0953, 0.3913, 0.7993], ["Si", 0.4232, 0.6103, 0.6413], ["Si", 0.1746, 0.3501, 0.6503], ["Hf", 0.0253, 0.4941, 0.9238], ["N", 0.6945, 0.8231, 0.9584], ["Si", 0.7071, 0.6555, 0.8281], ["O", 0.3371, 0.7306, 0.8698], ["O", 0.5951, 0.7548, 0.7174], ["O", 0.2405, 0.2731, 0.8916], ["O", 0.0676, 0.7101, 0.7251], ["O", 0.4476, 0.5933, 0.8947], ["O", 0.439, 0.1034, 0.694], ["O", 0.0741, 0.9529, 0.7369], ["O", 0.2368, 0.7711, 0.765], ["O", 0.8029, 0.1819, 0.6246], ["Si", 0.3071, 0.5738, 0.8791], ["O", 0.0982, 0.5061, 0.75], ["N", 0.8743, 0.7014, 0.6232], ["Si", 0.007, 0.0503, 0.7319], ["O", 0.5349, 0.5343, 0.9617], ["O", 0.1381, 0.3516, 0.6186], ["N", 0.1146, 0.7494, 0.8217], ["O", 0.8651, 0.2743, 0.7665], ["N", 0.7199, 0.2957, 0.6681], ["Hf", 0.2947, 0.8011, 0.8041], ["O", 0.0647, 0.9459, 0.8457], ["Si", 0.7903, 0.3287, 0.6361], ["O", 0.0795, 0.9453, 0.6621], ["Si", 0.7327, 0.9846, 0.87], ["O", 0.7201, 0.348, 0.9652], ["O", 0.8761, 0.065, 0.6638], ["O", 0.7081, 0.0965, 0.8879], ["Si", 0.191, 0.6666, 0.7392], ["N", 0.3285, 0.124, 0.6284], ["O", 0.902, 0.0452, 0.8685], ["Hf", 0.499, 0.113, 0.6544], ["O", 0.7069, 0.7781, 0.8091], ["O", 0.4076, 0.0035, 0.7994], ["O", 0.168, 0.8237, 0.9644], ["O", 0.1434, 0.7992, 0.8734], ["O", 0.3051, 0.7005, 0.7163], ["N", 0.7103, 0.6532, 0.9152], ["Si", 0.2732, 0.317, 0.8594], ["N", 0.2673, 0.0697, 0.9332], ["Si", 0.4561, 0.371, 0.8136], ["Si", 0.3816, 0.1148, 0.7829], ["O", 0.7787, 0.795, 0.6785], ["O", 0.8157, 0.6611, 0.9648], ["O", 0.3348, 0.6452, 0.8064], ["O", 0.6772, 0.9599, 0.838], ["Si", 0.966, 0.6623, 0.8027], ["O", 0.2359, 0.7535, 0.9188], ["O", 0.6618, 0.2526, 0.7254], ["O", 0.6404, 0.284, 0.6203], ["O", 0.5642, 0.9973, 0.7281], ["O", 0.329, 0.8386, 0.6676], ["Si", 0.296, 0.7987, 0.9499], ["N", 0.8469, 0.7052, 0.7207], ["O", 0.8352, 0.9464, 0.728], ["O", 0.8546, 0.2112, 0.7071], ["O", 0.0081, 0.144, 0.7574], ["N", 0.8674, 0.6718, 0.8279], ["O", 0.2237, 0.0915, 0.7857], ["Si", 0.7354, 0.0321, 0.6449], ["O", 0.1907, 0.3157, 0.9603], ["O", 0.1753, 0.4994, 0.9], ["N", 0.3162, 0.3788, 0.7997], ["O", 0.9728, 0.6572, 0.6706], ["O", 0.0467, 0.3377, 0.6703], ["O", 0.4101, 0.3223, 0.8461], ["Hf", 0.7621, 0.0905, 0.7488], ["Si", 0.7226, 0.247, 0.942], ["Si", 0.9634, 0.1911, 0.6861], ["O", 0.4323, 0.9516, 0.6205], ["Si", 0.8811, 0.6977, 0.9074], ["Hf", 0.7602, 0.9813, 0.9306], ["N", 0.5826, 0.1936, 0.9207]]}, "structure_after_r2scan": {"lattice_angstrom": [[9.567, 5.524, 0.0], [-9.567, 5.524, 0.0], [0.0, 0.0, 48.015]], "sites_fractional": [["Ga", 0.9939, 0.4939, 0.5859], ["Ga", 0.1641, 0.828, 0.5832], ["Ga", 0.0102, 0.0075, 0.5814], ["Ga", 0.1674, 0.3344, 0.5824], ["Ga", 0.3323, 0.6611, 0.5843], ["Ga", 0.3357, 0.1624, 0.5892], ["Ga", 0.5012, 0.5063, 0.5851], ["Ga", 0.6733, 0.8397, 0.5852], ["Ga", 0.4916, 0.9918, 0.5831], ["Ga", 0.6609, 0.3294, 0.5827], ["Ga", 0.8357, 0.668, 0.5853], ["Ga", 0.8321, 0.1673, 0.5831], ["N", 0.1623, 0.6602, 0.5711], ["N", 0.3287, 0.9963, 0.5706], ["N", 0.1772, 0.1726, 0.5705], ["N", 0.3344, 0.4999, 0.5699], ["N", 0.5039, 0.8316, 0.5711], ["N", 0.4962, 0.3339, 0.5726], ["N", 0.6722, 0.673, 0.5718], ["N", 0.8386, 0.0046, 0.5708], ["N", 0.6614, 0.1598, 0.5706], ["N", 0.8292, 0.498, 0.5709], ["N", 0.0028, 0.8351, 0.5703], ["N", 0.9959, 0.3322, 0.5705], ["Ga", 0.1658, 0.6652, 0.5305], ["Ga", 0.3322, 0.0003, 0.5303], ["Ga", 0.1698, 0.1683, 0.5303], ["Ga", 0.3339, 0.5004, 0.53], ["Ga", 0.5009, 0.833, 0.5305], ["Ga", 0.498, 0.333, 0.5313], ["Ga", 0.6677, 0.6677, 0.5309], ["Ga", 0.8336, 0.0005, 0.53], ["Ga", 0.6658, 0.1655, 0.53], ["Ga", 0.8331, 0.5003, 0.5305], ["Ga", 0.0004, 0.833, 0.5299], ["Ga", 0.9994, 0.3339, 0.5301], ["N", 0.0, 0.5, 0.5169], ["N", 0.1667, 0.8333, 0.5169], ["N", 0.0, 0.0, 0.5169], ["N", 0.1667, 0.3333, 0.5169], ["N", 0.3333, 0.6667, 0.5169], ["N", 0.3333, 0.1667, 0.5169], ["N", 0.5, 0.5, 0.5169], ["N", 0.6667, 0.8333, 0.5169], ["N", 0.5, 0.0, 0.5169], ["N", 0.6667, 0.3333, 0.5169], ["N", 0.8333, 0.6667, 0.5169], ["N", 0.8333, 0.1667, 0.5169], ["Ga", 0.0, 0.5, 0.4762], ["Ga", 0.1667, 0.8333, 0.4762], ["Ga", 0.0, 0.0, 0.4762], ["Ga", 0.1667, 0.3333, 0.4762], ["Ga", 0.3333, 0.6667, 0.4762], ["Ga", 0.3333, 0.1667, 0.4762], ["Ga", 0.5, 0.5, 0.4762], ["Ga", 0.6667, 0.8333, 0.4762], ["Ga", 0.5, 0.0, 0.4762], ["Ga", 0.6667, 0.3333, 0.4762], ["Ga", 0.8333, 0.6667, 0.4762], ["Ga", 0.8333, 0.1667, 0.4762], ["N", 0.1667, 0.6667, 0.4628], ["N", 0.3333, 1.0, 0.4628], ["N", 0.1667, 0.1667, 0.4628], ["N", 0.3333, 0.5, 0.4628], ["N", 0.5, 0.8333, 0.4628], ["N", 0.5, 0.3333, 0.4628], ["N", 0.6667, 0.6667, 0.4628], ["N", 0.8333, 1.0, 0.4628], ["N", 0.6667, 0.1667, 0.4628], ["N", 0.8333, 0.5, 0.4628], ["N", 0.0, 0.8333, 0.4628], ["N", 1.0, 0.3333, 0.4628], ["Ga", 0.1667, 0.6667, 0.4221], ["Ga", 0.3333, 1.0, 0.4221], ["Ga", 0.1667, 0.1667, 0.4221], ["Ga", 0.3333, 0.5, 0.4221], ["Ga", 0.5, 0.8333, 0.4221], ["Ga", 0.5, 0.3333, 0.4221], ["Ga", 0.6667, 0.6667, 0.4221], ["Ga", 0.8333, 1.0, 0.4221], ["Ga", 0.6667, 0.1667, 0.4221], ["Ga", 0.8333, 0.5, 0.4221], ["Ga", 0.0, 0.8333, 0.4221], ["Ga", 1.0, 0.3333, 0.4221], ["N", 0.0, 0.5, 0.4087], ["N", 0.1667, 0.8333, 0.4087], ["N", 0.0, 0.0, 0.4087], ["N", 0.1667, 0.3333, 0.4087], ["N", 0.3333, 0.6667, 0.4087], ["N", 0.3333, 0.1667, 0.4087], ["N", 0.5, 0.5, 0.4087], ["N", 0.6667, 0.8333, 0.4087], ["N", 0.5, 0.0, 0.4087], ["N", 0.6667, 0.3333, 0.4087], ["N", 0.8333, 0.6667, 0.4087], ["N", 0.8333, 0.1667, 0.4087], ["Ga", 0.0, 0.5, 0.368], ["Ga", 0.1667, 0.8333, 0.368], ["Ga", 0.0, 0.0, 0.368], ["Ga", 0.1667, 0.3333, 0.368], ["Ga", 0.3333, 0.6667, 0.368], ["Ga", 0.3333, 0.1667, 0.368], ["Ga", 0.5, 0.5, 0.368], ["Ga", 0.6667, 0.8333, 0.368], ["Ga", 0.5, 0.0, 0.368], ["Ga", 0.6667, 0.3333, 0.368], ["Ga", 0.8333, 0.6667, 0.368], ["Ga", 0.8333, 0.1667, 0.368], ["N", 0.1667, 0.6667, 0.3547], ["N", 0.3333, 1.0, 0.3547], ["N", 0.1667, 0.1667, 0.3547], ["N", 0.3333, 0.5, 0.3547], ["N", 0.5, 0.8333, 0.3547], ["N", 0.5, 0.3333, 0.3547], ["N", 0.6667, 0.6667, 0.3547], ["N", 0.8333, 1.0, 0.3547], ["N", 0.6667, 0.1667, 0.3547], ["N", 0.8333, 0.5, 0.3547], ["N", 0.0, 0.8333, 0.3547], ["N", 1.0, 0.3333, 0.3547], ["H", 0.3333, 1.0, 0.3334], ["H", 0.1667, 0.1667, 0.3334], ["H", 0.3333, 0.5, 0.3334], ["H", 0.5, 0.8333, 0.3334], ["H", 0.6667, 0.6667, 0.3334], ["H", 0.6667, 0.1667, 0.3334], ["H", 0.8333, 0.5, 0.3334], ["H", 0.0, 0.8333, 0.3334], ["H", 1.0, 0.3333, 0.3334], ["Ga", 0.0005, 0.5004, 0.9986], ["Ga", 0.1608, 0.8269, 0.0045], ["Ga", 0.0023, 0.9985, 0.0017], ["Ga", 0.1677, 0.3331, 0.9969], ["Ga", 0.3335, 0.6653, 0.0015], ["Ga", 0.3298, 0.1677, 0.0048], ["Ga", 0.5029, 0.5058, 0.9982], ["Ga", 0.671, 0.8311, 0.9965], ["Ga", 0.4986, 0.9977, 0.0005], ["Ga", 0.6731, 0.3381, 0.0008], ["Ga", 0.8305, 0.6638, 0.0019], ["Ga", 0.8235, 0.1616, 0.9976], ["N", 0.1674, 0.665, 0.0152], ["N", 0.3329, 0.0001, 0.013], ["N", 0.1666, 0.1698, 0.0146], ["N", 0.3326, 0.4979, 0.0125], ["N", 0.5053, 0.8363, 0.0125], ["N", 0.5009, 0.3344, 0.0119], ["N", 0.6652, 0.6681, 0.0147], ["N", 0.8348, 0.0019, 0.0118], ["N", 0.6612, 0.1634, 0.0134], ["N", 0.838, 0.5014, 0.0147], ["N", 0.998, 0.8311, 0.0152], ["N", 0.9958, 0.3273, 0.0108], ["Ga", 0.1662, 0.6648, 0.0549], ["Ga", 0.3341, 0.9998, 0.0549], ["Ga", 0.1656, 0.1679, 0.0548], ["Ga", 0.3332, 0.499, 0.0533], ["Ga", 0.502, 0.8337, 0.0535], ["Ga", 0.5018, 0.3357, 0.0539], ["Ga", 0.6663, 0.6675, 0.0541], ["Ga", 0.8324, 0.0, 0.053], ["Ga", 0.6667, 0.1663, 0.054], ["Ga", 0.8353, 0.5011, 0.0544], ["Ga", 0.9984, 0.8325, 0.0551], ["Ga", 0.9993, 0.3322, 0.0524], ["N", 0.0, 0.5, 0.0674], ["N", 0.1667, 0.8333, 0.0674], ["N", 0.0, 0.0, 0.0674], ["N", 0.1667, 0.3333, 0.0674], ["N", 0.3333, 0.6667, 0.0674], ["N", 0.3333, 0.1667, 0.0674], ["N", 0.5, 0.5, 0.0674], ["N", 0.6667, 0.8333, 0.0674], ["N", 0.5, 0.0, 0.0674], ["N", 0.6667, 0.3333, 0.0674], ["N", 0.8333, 0.6667, 0.0674], ["N", 0.8333, 0.1667, 0.0674], ["Ga", 0.0, 0.5, 0.1082], ["Ga", 0.1667, 0.8333, 0.1082], ["Ga", 0.0, 0.0, 0.1082], ["Ga", 0.1667, 0.3333, 0.1082], ["Ga", 0.3333, 0.6667, 0.1082], ["Ga", 0.3333, 0.1667, 0.1082], ["Ga", 0.5, 0.5, 0.1082], ["Ga", 0.6667, 0.8333, 0.1082], ["Ga", 0.5, 0.0, 0.1082], ["Ga", 0.6667, 0.3333, 0.1082], ["Ga", 0.8333, 0.6667, 0.1082], ["Ga", 0.8333, 0.1667, 0.1082], ["N", 0.1667, 0.6667, 0.1215], ["N", 0.3333, 1.0, 0.1215], ["N", 0.1667, 0.1667, 0.1215], ["N", 0.3333, 0.5, 0.1215], ["N", 0.5, 0.8333, 0.1215], ["N", 0.5, 0.3333, 0.1215], ["N", 0.6667, 0.6667, 0.1215], ["N", 0.8333, 1.0, 0.1215], ["N", 0.6667, 0.1667, 0.1215], ["N", 0.8333, 0.5, 0.1215], ["N", 0.0, 0.8333, 0.1215], ["N", 1.0, 0.3333, 0.1215], ["Ga", 0.1667, 0.6667, 0.1623], ["Ga", 0.3333, 1.0, 0.1623], ["Ga", 0.1667, 0.1667, 0.1623], ["Ga", 0.3333, 0.5, 0.1623], ["Ga", 0.5, 0.8333, 0.1623], ["Ga", 0.5, 0.3333, 0.1623], ["Ga", 0.6667, 0.6667, 0.1623], ["Ga", 0.8333, 1.0, 0.1623], ["Ga", 0.6667, 0.1667, 0.1623], ["Ga", 0.8333, 0.5, 0.1623], ["Ga", 0.0, 0.8333, 0.1623], ["Ga", 1.0, 0.3333, 0.1623], ["N", 0.0, 0.5, 0.1756], ["N", 0.1667, 0.8333, 0.1756], ["N", 0.0, 0.0, 0.1756], ["N", 0.1667, 0.3333, 0.1756], ["N", 0.3333, 0.6667, 0.1756], ["N", 0.3333, 0.1667, 0.1756], ["N", 0.5, 0.5, 0.1756], ["N", 0.6667, 0.8333, 0.1756], ["N", 0.5, 0.0, 0.1756], ["N", 0.6667, 0.3333, 0.1756], ["N", 0.8333, 0.6667, 0.1756], ["N", 0.8333, 0.1667, 0.1756], ["Ga", 0.0, 0.5, 0.2164], ["Ga", 0.1667, 0.8333, 0.2164], ["Ga", 0.0, 0.0, 0.2164], ["Ga", 0.1667, 0.3333, 0.2164], ["Ga", 0.3333, 0.6667, 0.2164], ["Ga", 0.3333, 0.1667, 0.2164], ["Ga", 0.5, 0.5, 0.2164], ["Ga", 0.6667, 0.8333, 0.2164], ["Ga", 0.5, 0.0, 0.2164], ["Ga", 0.6667, 0.3333, 0.2164], ["Ga", 0.8333, 0.6667, 0.2164], ["Ga", 0.8333, 0.1667, 0.2164], ["N", 0.1667, 0.6667, 0.2297], ["N", 0.3333, 1.0, 0.2297], ["N", 0.1667, 0.1667, 0.2297], ["N", 0.3333, 0.5, 0.2297], ["N", 0.5, 0.8333, 0.2297], ["N", 0.5, 0.3333, 0.2297], ["N", 0.6667, 0.6667, 0.2297], ["N", 0.8333, 1.0, 0.2297], ["N", 0.6667, 0.1667, 0.2297], ["N", 0.8333, 0.5, 0.2297], ["N", 0.0, 0.8333, 0.2297], ["N", 1.0, 0.3333, 0.2297], ["H", 0.3333, 1.0, 0.2509], ["H", 0.1667, 0.1667, 0.2509], ["H", 0.3333, 0.5, 0.2509], ["H", 0.5, 0.8333, 0.2509], ["H", 0.6667, 0.6667, 0.2509], ["H", 0.6667, 0.1667, 0.2509], ["H", 0.8333, 0.5, 0.2509], ["H", 0.0, 0.8333, 0.2509], ["H", 1.0, 0.3333, 0.2509], ["N", 0.9384, 0.0445, 0.8121], ["N", 0.6114, 0.0074, 0.6648], ["O", 0.4201, 0.1074, 0.749], ["O", 0.9261, 0.5781, 0.9108], ["Si", 0.0281, 0.7866, 0.8505], ["Hf", 0.1297, 0.1975, 0.7934], ["Si", 0.6878, 0.6624, 0.9498], ["O", 0.0639, 0.1506, 0.7052], ["Si", 0.9978, 0.789, 0.7431], ["Si", 0.5174, 0.1132, 0.724], ["Si", 0.7627, 0.9443, 0.8103], ["O", 0.5119, 0.5596, 0.6213], ["Si", 0.1788, 0.0818, 0.6419], ["Si", 0.2914, 0.825, 0.8871], ["Si", 0.7561, 0.7839, 0.7113], ["N", 0.4204, 0.9877, 0.8951], ["O", 0.9723, 0.7521, 0.7747], ["Si", 0.6267, 0.6857, 0.8898], ["N", 0.6841, 0.8586, 0.894], ["O", 0.321, 0.4831, 0.6614], ["Si", 0.5888, 0.1361, 0.886], ["O", 0.74, 0.9104, 0.6239], ["N", 0.34, 0.6729, 0.6229], ["Si", 0.786, 0.3115, 0.7008], ["Si", 0.0091, 0.0491, 0.8434], ["Si", 0.3186, 0.8022, 0.6358], ["O", 0.7423, 0.1172, 0.9596], ["O", 0.4949, 0.2734, 0.7932], ["O", 0.4304, 0.9616, 0.9533], ["O", 0.6105, 0.5188, 0.811], ["Si", 0.0053, 0.4249, 0.7771], ["O", 0.9115, 0.7549, 0.8761], ["O", 0.0071, 0.8346, 0.9251], ["Si", 0.9852, 0.6455, 0.6367], ["O", 0.342, 0.6977, 0.9645], ["O", 0.5245, 0.7254, 0.6642], ["Si", 0.1255, 0.9273, 0.9465], ["O", 0.073, 0.0052, 0.9672], ["O", 0.0561, 0.5261, 0.963], ["O", 0.7063, 0.9825, 0.782], ["Si", 0.9374, 0.6286, 0.7028], ["Hf", 0.1724, 0.1974, 0.9283], ["O", 0.9476, 0.5178, 0.791], ["O", 0.6471, 0.651, 0.8581], ["Si", 0.2722, 0.4882, 0.8146], ["Hf", 0.4904, 0.8253, 0.6938], ["O", 0.8937, 0.4708, 0.7096], ["Si", 0.4228, 0.0649, 0.9263], ["O", 0.189, 0.2141, 0.6584], ["O", 0.9699, 0.0877, 0.9258], ["O", 0.8745, 0.3091, 0.9243], ["O", 0.042, 0.0334, 0.6192], ["N", 0.2814, 0.471, 0.8506], ["Hf", 0.8959, 0.8671, 0.6455], ["O", 0.1499, 0.2041, 0.8394], ["N", 0.9424, 0.4805, 0.6255], ["O", 0.6056, 0.2179, 0.8594], ["O", 0.153, 0.7644, 0.6247], ["O", 0.102, 0.3935, 0.7996], ["Si", 0.4302, 0.611, 0.6417], ["Si", 0.1816, 0.3513, 0.6506], ["Hf", 0.0351, 0.4982, 0.9233], ["N", 0.7008, 0.8243, 0.958], ["Si", 0.715, 0.6572, 0.8279], ["O", 0.3441, 0.7301, 0.8709], ["O", 0.6024, 0.7526, 0.7174], ["O", 0.2521, 0.2736, 0.8909], ["O", 0.0783, 0.7127, 0.7253], ["O", 0.4572, 0.5946, 0.8953], ["O", 0.4495, 0.1043, 0.6937], ["O", 0.0826, 0.955, 0.7364], ["O", 0.2451, 0.7754, 0.7655], ["O", 0.8097, 0.1823, 0.6245], ["Si", 0.3169, 0.5741, 0.8796], ["O", 0.108, 0.5099, 0.7506], ["N", 0.8808, 0.7019, 0.6234], ["Si", 0.0132, 0.0505, 0.7318], ["O", 0.5398, 0.5343, 0.9615], ["O", 0.146, 0.3535, 0.6188], ["N", 0.1239, 0.7555, 0.8219], ["O", 0.8742, 0.2793, 0.7665], ["N", 0.7288, 0.2972, 0.6683], ["Hf", 0.3039, 0.8079, 0.8045], ["O", 0.077, 0.953, 0.8464], ["Si", 0.798, 0.3301, 0.6365], ["O", 0.0866, 0.9465, 0.662], ["Si", 0.7435, 0.9876, 0.87], ["O", 0.7325, 0.3503, 0.9657], ["O", 0.8821, 0.0651, 0.664], ["O", 0.7146, 0.0918, 0.89], ["Si", 0.2009, 0.6701, 0.7399], ["N", 0.3339, 0.1242, 0.628], ["O", 0.9132, 0.0533, 0.8681], ["Hf", 0.5089, 0.1161, 0.6544], ["O", 0.7124, 0.7805, 0.8096], ["O", 0.4113, 0.0099, 0.7997], ["O", 0.1714, 0.8229, 0.9646], ["O", 0.1514, 0.8009, 0.8736], ["O", 0.3158, 0.703, 0.7172], ["N", 0.7175, 0.6509, 0.9151], ["Si", 0.2843, 0.3191, 0.8585], ["N", 0.2748, 0.0717, 0.9345], ["Si", 0.4653, 0.3757, 0.8124], ["Si", 0.3876, 0.1195, 0.782], ["O", 0.7879, 0.7941, 0.6788], ["O", 0.8195, 0.66, 0.9648], ["O", 0.3396, 0.6492, 0.8069], ["O", 0.6862, 0.9646, 0.8383], ["Si", 0.9754, 0.6676, 0.803], ["O", 0.2389, 0.7517, 0.9193], ["O", 0.6694, 0.2581, 0.7252], ["O", 0.6482, 0.2857, 0.6205], ["O", 0.5767, 0.0016, 0.7277], ["O", 0.3339, 0.8332, 0.6682], ["Si", 0.2992, 0.7978, 0.9503], ["N", 0.856, 0.7049, 0.721], ["O", 0.8424, 0.9455, 0.7276], ["O", 0.8615, 0.2121, 0.7073], ["O", 0.0075, 0.1423, 0.7572], ["N", 0.8767, 0.6773, 0.8282], ["O", 0.2308, 0.1, 0.7842], ["Si", 0.7423, 0.0319, 0.6449], ["O", 0.1982, 0.3144, 0.9604], ["O", 0.1854, 0.4977, 0.9008], ["N", 0.325, 0.3848, 0.7992], ["O", 0.9817, 0.6587, 0.6708], ["O", 0.0526, 0.3377, 0.6703], ["O", 0.4203, 0.3242, 0.845], ["Hf", 0.7762, 0.0944, 0.7494], ["Si", 0.7325, 0.25, 0.9419], ["Si", 0.9698, 0.1919, 0.6863], ["O", 0.4361, 0.9519, 0.6207], ["Si", 0.889, 0.6998, 0.9071], ["Hf", 0.7679, 0.9818, 0.9296], ["N", 0.5899, 0.1948, 0.9215]]}, "definitions": "The barrier for holes is the channel's valence edge less the insulator's, and that for electrons is the insulator's conduction edge less the channel's. By our own rule, the glass's valence edge passes over one filled level for every 20 anions, which in oxides usually puts it 0.2 to 0.7 eV under the highest, and with nitrogen can put it further. Its conduction edge passes over up to as many empty levels that are spread over fewer than ten atoms.", "run_times": ["r²SCAN and HSE06 on the channel's crystal (4 atoms): 11 s on 16 vCPUs (Intel Xeon).", "melt, quench and vibrations of the glass with PET-MAD, 6 runs (113 atoms): 1,126 to 2,571 s each on 4 vCPUs (AMD EPYC, Intel Xeon).", "r²SCAN relaxation of the glass in the DFT code, 6 runs (113 atoms): 165 to 603 s each on 16 vCPUs (AMD EPYC, Intel Xeon).", "levels of the glass in the DFT code, once with HSE06 and twice with dielectric-dependent PBE0, 6 runs (113 atoms): 257 to 1,004 s each on 16 vCPUs (AMD EPYC, Intel Xeon).", "melt and quench of the insulator on the channel with PET-MAD, 10 runs (303 atoms): 689 to 1,974 s each on 16 vCPUs (AMD EPYC, Intel Xeon).", "r²SCAN relaxation of the stack in the DFT code, 10 runs (393 atoms): 379 to 1,707 s each on 16 vCPUs (AMD EPYC, Intel Xeon)."]}